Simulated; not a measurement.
{"formula": "Sc4SiSe2", "space_group": "Cmcm", "property": "electric field gradients and quadrupole couplings", "method": {"name": "r²SCAN", "program": "dft", "known_error": "In our tests on 74 crystals, none a known magnet or with a U, 83 quadrupole couplings lay typically 10% from the measured ones, but small ones can be far off, and in four salts with nearly degenerate d orbitals Fe's Mössbauer splittings were mostly 1.6 to 3 times too large."}, "notes": ["The gradients are for atoms at rest. Vzz is the tensor's principal value of largest size. A coupling is the size of eQVzz/h, for the isotope's tabulated quadrupole moment Q (Stone, IAEA, INDC(NDS)-0833, 2021). A site's number counts its element's sites in the structure's order.", "The gradients are those of the magnetic state, whose order, uneven filling of the orbitals or slight distortion can give a site a gradient or an asymmetry that the structure's symmetry forbids. Where it makes a site's atoms differ, the largest is given. An NQR line leaves out the hyperfine field of that order, which would split it."], "caution": "Some of these results are doubtful; see the notes after them.", "values": {"sites": {"Sc1": {"Vzz_1e21_V_per_m2": 1.44, "asymmetry": 0.02, "Vzz_axis": "at 82° to its shortest bond (to Se)", "isotope": "45Sc", "quadrupole_coupling_size_MHz": 7.66, "highest_NQR_line_MHz": 1.64}, "Sc2": {"Vzz_1e21_V_per_m2": 0.78, "asymmetry": 0.82, "Vzz_axis": "along c", "isotope": "45Sc", "quadrupole_coupling_size_MHz": 4.16, "highest_NQR_line_MHz": 0.827}, "Sc3": {"Vzz_1e21_V_per_m2": -1.72, "asymmetry": 0.16, "Vzz_axis": "at 40° to its shortest bond (to Se)", "isotope": "45Sc", "quadrupole_coupling_size_MHz": 9.16, "highest_NQR_line_MHz": 1.96}, "Si": {"Vzz_1e21_V_per_m2": 3.24, "asymmetry": 0.57}, "Se": {"Vzz_1e21_V_per_m2": -3.02, "asymmetry": 0.04}}}, "structure": {"cell": {"a": 3.803, "b": 12.415, "c": 12.505}, "sites": [["Sc", "4a", 0, 0, 0], ["Sc", "4c", 0, 0.454, 0.25], ["Sc", "8f", 0, 0.2793, 0.6292], ["Si", "4c", 0, 0.1058, 0.25], ["Se", "8f", 0, 0.362, 0.0631]], "relaxed_in": "r²SCAN", "starting_structure": "a calculated one from the Alexandria database"}, "ground_state": {"method": "r²SCAN", "program": "dft", "energy_above_hull_meV_per_atom": 89, "magnetic_order": "ferromagnetic", "kind_of_order_is_decided_in_this_method": false}, "notes_on_the_results": {"notes": ["At Si and Se, a coarser mesh of k-points may change the gradient by up to a quarter, or by 0.04 × 10²¹ V/m² where it is small.", "Where the asymmetry is near 1, Vzz's sign and axis say little.", "The remaining notes are on the crystal's structure and ground state.", "The magnetic order is undecided, since the lowest states are too close to rank with confidence. DFT often gives a metal weak moments that the real one lacks, so this one's may not be real."]}, "run_times": {"this_property": ["r²SCAN single point with electric field gradients, 2 runs (14 atoms, spin-polarised): 49 s (324 k-points) and 1.7 min (640 k-points) on 16 vCPUs (AMD EPYC)."]}}